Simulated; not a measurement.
{"property": "capture of carriers at a defect's level", "host": "α-Al₂O₃", "formula": "Al2O3", "space_group": "R-3c", "defect": "an interstitial Cu", "symbol": "Cu_i", "level": "(0/-1)", "method": "Every value is calculated by DFT, and not measured, in our plane-wave PAW DFT code. Each is under its method's name: the screened hybrid HSE06; DD-r²SCAN, which is r²SCAN with a share of 1/ε∞ = 0.322 of unscreened exact exchange; the middle-range hybrid HISS; or plain r²SCAN, whose gap is too narrow. The cell has 190 sites, on r²SCAN's lattice, with one mean-value k-point and smooth cutoffs centred on 510 eV (HSE06 and HISS) and 540 eV (DD-r²SCAN and r²SCAN). Each charge's start came from a search of many sites, shapes and spins in r²SCAN and HSE06, on an earlier build. HSE06 relaxed those starts. To find two states that a downhill path joins, one charge's structure is then given the other charge and relaxed. Each method relaxed both states at those spins, and followed each along the line through the minima, with closed shells kept unpolarised. Lower electronic states were searched for at both minima's structures, and not at the other points. The points take a looser SCF tolerance than the default, which moved a test's energy by under 0.2 meV. Where the carrier leaves its orbital on the defect, the difference of the two curves is extended as a straight line. Levels have Kumagai and Oba's correction (Phys. Rev. B 89, 195205), and count from that method's own band edges. The ions beyond the cell are added, as a second vibration that a point charge displaces, to the relaxation energies, Huang–Rhys factors, light, barriers and cross-sections. Cross-sections follow Alkauskas, Yan and Van de Walle (Phys. Rev. B 90, 075202), on each method's anharmonic curves. All take HSE06's electron–phonon coupling with the bands within 26 meV of the edge, uncorrected for the cell's charge, and a point charge's Sommerfeld factor at HSE06's harmonic mean mass. That analysis is by our own code. There is no spin–orbit coupling, dispersion term, vibrational entropy or narrowing of the gap by vibrations.", "lab_check": {"result": "This kind missed most of the marks that were set before it was compared with measurements. Only its levels passed. The figures are HSE06's, mostly for Si, Ge and GaN, and no gate oxide or silicon nitride was checked.", "levels": "Passed in HSE06 and DD-r²SCAN, and missed in the other two. 55 of 57 were found, and missed by 0.13 eV on average (10% of the gap), and by up to 0.67. DD-r²SCAN's missed by 0.13, HISS's by 0.18 and r²SCAN's by 0.28. Differences within a host missed by 0.14 eV, which is 90% of their mean size, though those over 0.2 eV had the right sign in 93% of pairs. The only three in oxides (Ga₂O₃ and ZnO) were all about 0.4 eV too shallow (34 to 71% of their depth). HSE06's gaps of GaN and AlN are 8% too narrow, and the other hybrids' 5 to 16% too wide. Oxides' gaps may be further off.", "relaxation_energies": "Missed. 20 were too large by 0.17 eV on average (53% of the measured mean), as an offset and not a factor, and the other hybrids' were larger still. In GaN about 0.07 eV of that comes from how the measured ones are defined. Changes within a host were good to 28%, and those over 0.1 eV had the right sign in 96% of pairs. Ten phonon energies were 37% too low, largely as they leave out the ions beyond the cell.", "light": "Missed. All 16 energies were too low, by 0.45 eV on average (17%; DD-r²SCAN's missed by 12% and HISS's by 11%) and by up to 1.3 in ZnO, though changes over 0.2 eV within a host all had the right sign. Ten widths in GaN were within 11% on average, but their order was unreliable.", "cross_sections": "Missed badly. 30 of 44 got a value. The 16 that release under three times their relaxation energy were off by a median factor of 10, and by up to 10⁵. The other 14 were off by a median factor of about 6,000, and by up to 10¹⁰ or more, nearly all too low, as were all 7 at attractive centres.", "barriers": "Missed. The cross-sections' own had a value for only 11, which missed by 0.02 eV on average, or as much as their size. Of the 16 classical barriers on the curves, 8 were under 0.1 eV, and the rest were 0.12 to 2.3 eV. So a high barrier or a small cross-section here doesn't show that the real capture is slow."}, "known_error": "A random sample, of 69 levels of 25 defects, was repeated in HSE06 in a cell about twice as large, at one k-point. In gaps over 2 eV the levels moved by 0.3% of the gap on average, the relaxation energies by 1.5% of their mean and the barriers by 5% of theirs. In narrower gaps those were 1.3%, 7% and 27%, the last mostly in a few cases. Cross-sections typically moved under twofold, but at worst by over 10⁵ (in Ge). By the later, fuller set of those repeats, about one in nine distances between the minima, and one in seven Huang–Rhys factors, moved by 10% or more. Searching 26 crossings in all coordinates changed their barriers by about 20% of their mean, and lowered 5 by over 0.1 eV. In a small cell, VASP's HSE06 repeated 172 sums of the two relaxation energies to 0.3% of their mean in the wider gaps, and to 0.5% in the narrower. In one more it ended in another electronic state, and was 55% higher. A barrier that rests on an extended curve is rough. Searching 61 defects again, with three times the random moves, found a lower state at 7 of their 183 stable charges (4%).", "definitions": "Q is the mass-weighted distance along the straight line from the higher charge's minimum (x = 0) to the lower's (x = 1). A charge's relaxation energy is its energy at the other's structure above its own minimum. Its phonon energy is from the cell's curvature along Q about that minimum, and its Huang–Rhys factor counts the phonons in its relaxation. A barrier on the curves is the least classical energy at which the two states meet, with the carrier at its band's edge. Tunnelling or a crossing off the line can make a real activation energy far lower, and a repulsive centre's field adds to it. Marcus's is (released − λ)²/4λ, for the mean relaxation energy λ, where the two are within twofold. A capture is inverted if it releases more than the final charge's relaxation energy. Light's energies are vertical ones, between the level and that band's edge. They're given where they lie in the gap and both charges keep the carrier on the defect, and don't show that it glows. A width is at half height, for a Gaussian. It takes one vibration along the line for all those in the cell, and so is narrower than they would give wherever soft and stiff ones both take part. A cross-section is for direct capture by many phonons alone, into one final structure, and is the coefficient over √(3kT/m), with the density-of-states mass. It leaves out capture through excited or hydrogen-like states, other vibrations, Auger capture and light, so a real one can be far larger. The carrier is taken to be in its band, though many oxides trap holes by themselves. A host's atom between the sites, with an empty site beside it, has sometimes just swung aside by about 1 Å, with its bonds whole. A small v is a vacancy.", "notes_with_values_in_HSE06_unless_they_name_another_method": ["Some of these results are doubtful; see the notes after them."], "band_gap_eV": {"HSE06": 8.11, "DD-r²SCAN": 10.15, "HISS": 9.45, "r²SCAN": 7.15}, "level_above_valence_band_eV": {"HSE06": 6.59, "DD-r²SCAN": 7.84, "HISS": 7.36, "r²SCAN": 5.8}, "distance_between_the_minima_u½Å": {"HSE06": 4.15, "DD-r²SCAN": 4.28, "HISS": 4.24, "r²SCAN": 4.18}, "longest_move_of_an_atom_Å": {"HSE06": 0.64, "DD-r²SCAN": 0.63, "HISS": 0.63, "r²SCAN": 0.66}, "part_of_each_relaxation_energy_from_ions_beyond_the_cell_eV": 0.39, "states": [{"charge": 0, "net_spin_μB": 1, "structure_in_HSE06": "One Cu lies between the sites, with 6 O at 2.02 to 2.44 Å and 4 Al at 2.22 to 2.44 Å. Of the host's other atoms, these have drawn apart: Al–O from 1.97 to 2.59 Å.", "relaxation_energy_eV": {"HSE06": 2.31, "DD-r²SCAN": 2.5, "HISS": 2.48, "r²SCAN": 2.25}, "phonon_energy_meV": {"HSE06": 33, "DD-r²SCAN": 36, "HISS": 36, "r²SCAN": 33}, "Huang_Rhys_factor": {"HSE06": 61.0, "DD-r²SCAN": 62.0, "HISS": 62.0, "r²SCAN": 61.0}}, {"charge": -1, "net_spin_μB": 0, "structure_in_HSE06": "One O lies between the sites, with 4 Al at 1.81 to 1.93 Å and 2 O at 2.16 to 2.23 Å. One Cu lies between the sites, with 6 O at 2.06 to 2.52 Å and 4 Al at 2.20 to 2.32 Å. A 4-fold site of O is empty, 1.24 Å from the O and 1.48 Å from the Cu. Those two atoms are 2.51 Å apart. Of the host's other atoms, these have drawn apart: O–Al from 1.97 to 2.57 Å.", "relaxation_is_a_rough_one_from_an_extended_curve_in": "r²SCAN", "relaxation_energy_eV": {"HSE06": 1.86, "DD-r²SCAN": 2.19, "HISS": 2.27, "r²SCAN": 1.76}, "phonon_energy_meV": {"HSE06": 49, "DD-r²SCAN": 49, "HISS": 49, "r²SCAN": 49}, "Huang_Rhys_factor": {"HSE06": 34.0, "DD-r²SCAN": 40.0, "HISS": 42.0, "r²SCAN": 31.0}}], "electron_capture": {"reaction": "Cu_i(0) + e⁻ → Cu_i(-1)", "centre": "neutral", "energy_released_eV": {"HSE06": 1.52, "DD-r²SCAN": 2.31, "HISS": 2.08, "r²SCAN": 1.35}, "barrier_rests_on_an_extended_curve_in": "DD-r²SCAN and r²SCAN", "barrier_on_the_curves_eV": {"HSE06": 0.04, "DD-r²SCAN": 0.0, "HISS": 0.01, "r²SCAN": 0.05}, "Marcus's_barrier_eV": {"HSE06": 0.04, "DD-r²SCAN": 0.0, "HISS": 0.01, "r²SCAN": 0.05}, "emitted_light_eV": {"DD-r²SCAN": 0.12}, "absorbed_light_that_frees_the_carrier_eV": {"HSE06": 3.83, "DD-r²SCAN": 4.81, "HISS": 4.56, "r²SCAN": 3.6}, "doubts_on_the_cross_section": "A value over 1.1e-13 cm² passes what s-wave scattering allows at 300 K, so it only shows that the capture is very fast.", "direct_multiphonon_cross_section_at_300_K_cm²": {"HSE06": 1.8e-13, "DD-r²SCAN": 3.6e-13, "HISS": 3.2e-13, "r²SCAN": 1.1e-13}, "its_range_among_the_hybrids_in_decades": 0.3, "in_HSE06": {"coupling_eV_per_u½Å": 0.14, "coupling_taken_at": "Cu_i(-1)", "Sommerfeld_factor_at_300_K": 1.0, "coefficient_at_300_K_cm³_per_s": 3.3e-06, "cross_section_cm²": {"150 K": 2.4e-13, "450 K": 1.5e-13}, "its_activation_energy_near_300_K_eV": -0.01}}, "hole_capture": {"reaction": "Cu_i(-1) + h⁺ → Cu_i(0)", "centre": "attractive", "energy_released_eV": {"HSE06": 6.59, "DD-r²SCAN": 7.84, "HISS": 7.36, "r²SCAN": 5.8}, "barrier_on_the_curves_eV": {"HSE06": "over 2.5", "DD-r²SCAN": "over 2.5", "HISS": "over 2.5", "r²SCAN": "over 2.5"}, "Marcus's_barrier_eV": {"HSE06": 2.44, "DD-r²SCAN": "over 2.5", "HISS": "over 2.5", "r²SCAN": 1.79}, "emitted_light_eV": {"HSE06": 4.28, "DD-r²SCAN": 5.34, "HISS": 4.88, "r²SCAN": 3.55}, "its_width_at_0_K_eV": {"HSE06": 0.68, "DD-r²SCAN": 0.69, "HISS": 0.69, "r²SCAN": 0.67}, "absorbed_light_that_frees_the_carrier_eV": {"DD-r²SCAN": 10.03}, "doubts_on_the_cross_section": "An attractive centre often captures much faster through its hydrogen-like states.", "direct_multiphonon_cross_section_at_300_K_cm²": {"HSE06": "under 1e-24", "DD-r²SCAN": "under 1e-24", "HISS": "under 1e-24", "r²SCAN": "under 1e-24"}, "in_HSE06": {"coupling_eV_per_u½Å": 0.028, "coupling_taken_at": "Cu_i(0)", "Sommerfeld_factor_at_300_K": 15.0}}, "agreement_between_methods": {"the_level_lies": {"in the gap's upper half": "HSE06, DD-r²SCAN, HISS and r²SCAN"}, "the_lower_barrier_on_the_curves_is": {"the electron's": "HSE06, DD-r²SCAN, HISS and r²SCAN"}, "the_electron's_capture_is": {"not inverted": "HSE06, HISS and r²SCAN", "inverted": "DD-r²SCAN"}, "the_hole's_capture_is": {"inverted": "HSE06, DD-r²SCAN, HISS and r²SCAN"}, "range_of_λ_among_the_hybrids_as_percent_of_its_mean": 13}, "atoms_in_HSE06": {"orbital_that_takes_the_carrier": "By Löwdin's projections at x = 0.5 and one k-point, which can make like atoms differ, it has 19% on Al3 (mostly p), 18% on Cu1 (mostly s), 14% on O1 (mostly p), 10% on Al4 (mostly p), 6% on O3 (mostly p) and 6% on O2 (mostly p), and 2% on the half of the atoms that is furthest from the defect.", "bonds_and_near_distances_that_change_most_Å_from_0_to_-1": ["O1–Al5 2.846 → 1.920", "O1–Cu1 2.018 → 2.508", "O2–Al4 2.245 → 2.572", "Al4–O6 2.035 → 2.311", "O7–Al4 2.005 → 2.271", "Al5–O8 1.987 → 2.245"], "columns": "atom | place at x = 0, in Å from the defect's middle | move to x = 1, in Å | moments at x = 0 and 1, in μB | Bader charges likewise", "nearest_atoms": ["Cu1 | 0.00 0.00 0.00 | 0.00 -0.11 -0.03 | 0.18 0.00 | 0.06 -0.66", "O1 | 0.45 -1.21 -1.55 | -0.16 -0.28 -0.55 | 0.15 0.00 | -1.65 -1.74", "O2 | -1.15 -1.10 1.29 | -0.03 0.10 0.11 | 0.06 0.00 | -1.67 -1.66", "O3 | 1.51 0.57 1.32 | -0.08 -0.01 -0.02 | 0.10 0.00 | -1.70 -1.70", "O4 | 0.46 1.89 -1.06 | -0.01 0.02 0.03 | 0.02 0.00 | -1.69 -1.70", "Al1 | -0.33 0.38 -2.16 | -0.02 -0.06 0.01 | 0.01 0.00 | 2.57 2.55", "Al2 | -0.29 0.44 2.18 | -0.02 0.01 0.03 | 0.02 0.00 | 2.57 2.58", "O5 | -1.94 0.30 -1.09 | -0.03 0.00 0.01 | 0.00 0.00 | -1.70 -1.70", "Al3 | 2.15 -1.01 0.40 | -0.07 -0.04 -0.02 | 0.15 0.00 | 2.47 2.48", "Al4 | -0.24 -2.41 -0.29 | 0.07 0.09 -0.27 | 0.05 0.00 | 2.56 2.48", "O6 | 1.18 -2.41 1.17 | 0.06 0.01 0.10 | 0.06 0.00 | -1.76 -1.74", "O7 | -1.01 -3.62 1.11 | 0.00 0.03 0.01 | 0.00 0.00 | -1.72 -1.72", "Al5 | -0.27 -2.35 -4.06 | 0.09 0.11 0.25 | 0.00 0.00 | 2.59 2.59", "O8 | -1.74 -2.37 -5.39 | -0.02 0.01 -0.01 | 0.00 0.00 | -1.72 -1.72"]}, "curves_in_HSE06": {"columns": "x | Q in u½Å | the cell's energy in eV above its own minimum, of Cu_i(0) | of Cu_i(-1). Brackets mark a point that the curve leaves out, as one charge's electrons are changing their state there or before it, and a dash one that wasn't obtained.", "points": ["-0.91 | -3.76 | 2.660 | (4.484)", "-0.71 | -2.95 | 1.461 | (3.273)", "-0.49 | -2.04 | 0.631 | (2.418)", "-0.25 | -1.05 | 0.155 | (1.869)", "0.00 | 0.00 | 0.000 | 1.465", "0.17 | 0.69 | 0.062 | 1.200", "0.33 | 1.38 | 0.238 | 0.910", "0.50 | 2.07 | 0.514 | 0.609", "0.67 | 2.76 | 0.878 | 0.326", "0.83 | 3.46 | 1.332 | 0.100", "1.00 | 4.15 | 1.914 | 0.000", "1.21 | 5.01 | 3.008 | 0.272", "1.30 | 5.38 | 3.709 | 0.642", "1.41 | 5.84 | 4.925 | 1.468", "1.50 | 6.23 | 6.456 | 2.683"]}, "host_crystal": {"primitive_cell_Å": ["-4.7596 0.0000 0.0000", "2.3798 -4.1219 0.0000", "-2.3798 1.3740 4.3321"], "supercell_matrix": [[-2, -3, -1], [0, 2, -1], [3, 0, -1]], "nearest_image_Å": 12.7, "means_over_directions_in_r²SCAN": {"optical_permittivity": 3.1, "static_permittivity": 10.1, "mean_longitudinal_optical_phonon_meV": 108}, "masses_of_one_band_and_valley_in_HSE06": {"electron": {"density_of_states": 0.38, "harmonic_mean": 0.38}, "hole": {"density_of_states": 2.1, "harmonic_mean": 0.9}}}, "notes_on_the_results": {"notes_with_values_in_HSE06_unless_they_name_another_method": ["This Cu_i(0) lies 0.17 eV above the lowest that was found at that charge, and so is metastable. The level between the two charges' lowest states is at 6.76 eV from the valence band's edge.", "Cu_i(0) is never the lowest charge (a negative U), by at least 0.48 eV: +1 and -1 are equal at 7.24 eV from the valence band's edge.", "In HSE06, DD-r²SCAN, HISS and r²SCAN an atom moves by over 0.6 Å, so one straight vibration describes the change only roughly."]}, "run_times": ["HSE06 relaxation and search for lower electronic states in our DFT code, 3 runs (191 atoms): 19 to 34 s each on one H100.", "HSE06 relaxation and search for lower electronic states in our DFT code (191 atoms): 504 s on 32 vCPUs (AMD EPYC 9755).", "HSE06 in our DFT code: both charges' relaxations, the points of both curves, and the searches for lower electronic states (191 atoms): 170 s on one H100.", "HSE06 relaxation of the perfect supercell, and band edges in the primitive cell, in our DFT code (190 atoms): 22 s on one H200.", "HSE06 electron–phonon couplings with the band edges in our DFT code (191 atoms): 107 s on one H100.", "DD-r²SCAN in our DFT code: both charges' relaxations, the points of both curves, and the searches for lower electronic states (191 atoms): 216 s on one H100.", "DD-r²SCAN relaxation of the perfect supercell, and band edges in the primitive cell, in our DFT code (190 atoms): 14 s on one H200.", "HISS in our DFT code: both charges' relaxations, the points of both curves, and the searches for lower electronic states (191 atoms): 245 s on one H100.", "HISS relaxation of the perfect supercell, and band edges in the primitive cell, in our DFT code (190 atoms): 28 s on one H200.", "r²SCAN in our DFT code: both charges' relaxations, the points of both curves, and the searches for lower electronic states (191 atoms): 756 s on 32 vCPUs (AMD EPYC 9755).", "r²SCAN relaxation of the perfect supercell, and band edges in the primitive cell, in our DFT code (190 atoms): 12 s on 32 vCPUs (AMD EPYC)."]}